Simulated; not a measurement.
{"series": "AlN with n Sc on cation sites, in a cell of 48 formula units, as a film at 0% strain", "what_changes": "the number n", "about": "These values are gathered from the members' own records, and the series may have further members that aren't given here. A pair of members is compared in the methods that have both. The methods disagree on it if two put it in opposite orders, each by more than any stated margin, and it's otherwise too close to tell if one is within that margin. Signs are counted likewise. A percentage is null where the mean size is within the margin. Agreement between methods doesn't show that they're right.", "quantities": [{"quantity": "the wurtzite phase's gap, in eV", "methods_and_checks": ["DFT, from structures that the learned potential PET-MAD proposed. Each semilocal functional has its own relaxations, and any other method is a single point on those of r²SCAN+rVV10. A film is a bulk cell, strained from its own composition's stress-free wurtzite phase. The gap counts a defect's level. The nearest checks against measurements follow. The HSE06 gap, against AlScN, AlBN, AlYN and ZnMgO films: 12% off on 13 values (mark 10%); the changes are 39% off; 7 of 8 go the right way. This missed our marks."], "members": [{"member": "n = 0 (Al48N48)", "r²SCAN+rVV10": 4.89, "r²SCAN": 4.9, "PBEsol": 4.11, "LDA": 4.42, "HSE06": 5.63, "G₀W₀@r²SCAN": 6.42}, {"member": "n = 4 (Al44Sc4N48)", "r²SCAN+rVV10": 4.67, "r²SCAN": 4.69, "PBEsol": 4.01, "LDA": 4.11, "HSE06": 5.48}, {"member": "n = 8 (Al40Sc8N48)", "r²SCAN+rVV10": 4.26, "r²SCAN": 4.28, "PBEsol": 3.74, "LDA": 3.72, "HSE06": 5.16}, {"member": "n = 12 (Al36Sc12N48)", "r²SCAN+rVV10": 3.93, "r²SCAN": 3.97, "PBEsol": 3.43, "LDA": 3.4, "HSE06": 4.81}, {"member": "n = 13 (Al35Sc13N48)", "r²SCAN+rVV10": 3.92, "r²SCAN": 3.95, "PBEsol": 3.42, "LDA": 3.38, "HSE06": 4.8}, {"member": "n = 16 (Al32Sc16N48)", "r²SCAN+rVV10": 3.7, "r²SCAN": 3.75, "PBEsol": 3.19, "LDA": 3.14, "HSE06": 4.58}, {"member": "n = 20 (Al28Sc20N48)", "r²SCAN+rVV10": 3.56, "r²SCAN": 3.64, "PBEsol": 3.01, "LDA": 2.82, "HSE06": 4.43}, {"member": "n = 24 (Al24Sc24N48)", "note": "The wurtzite phase isn't kept in PBEsol and LDA.", "r²SCAN+rVV10": 2.78, "r²SCAN": 3.04, "HSE06": 3.6}], "agreement": {"margin": 0.03, "all methods": {"on_each_member's_sign": {"agree": 8, "disagree": 0}, "on_each_pair's_order": {"agree": 27, "disagree": 0, "too_close_to_tell": 1}}, "r²SCAN against r²SCAN+rVV10": {"on_each_member's_sign": {"agree": 8, "disagree": 0}, "on_each_pair's_order": {"agree": 27, "disagree": 0, "too_close_to_tell": 1}, "mean_difference": 0.0638, "mean_absolute_difference_as_percent_of_the_mean_size": 1.6, "mean_absolute_difference_in_changes_between_members_as_percent_of_their_mean_size": 9.8}, "HSE06 against r²SCAN+rVV10": {"on_each_member's_sign": {"agree": 8, "disagree": 0}, "on_each_pair's_order": {"agree": 27, "disagree": 0, "too_close_to_tell": 1}, "mean_difference": 0.848, "mean_absolute_difference_as_percent_of_the_mean_size": 21.4, "mean_absolute_difference_in_changes_between_members_as_percent_of_their_mean_size": 7.5}, "PBEsol against r²SCAN+rVV10": {"on_each_member's_sign": {"agree": 7, "disagree": 0}, "on_each_pair's_order": {"agree": 20, "disagree": 0, "too_close_to_tell": 1}, "mean_difference": -0.574, "mean_absolute_difference_as_percent_of_the_mean_size": 13.9, "mean_absolute_difference_in_changes_between_members_as_percent_of_their_mean_size": 19.1}, "LDA against r²SCAN+rVV10": {"on_each_member's_sign": {"agree": 7, "disagree": 0}, "on_each_pair's_order": {"agree": 20, "disagree": 0, "too_close_to_tell": 1}, "mean_difference": -0.563, "mean_absolute_difference_as_percent_of_the_mean_size": 13.6, "mean_absolute_difference_in_changes_between_members_as_percent_of_their_mean_size": 14.2}}}, {"quantity": "the barrier to uniform reversal by the layered hexagonal structure, in meV per formula unit", "methods_and_checks": ["DFT, from structures that the learned potential PET-MAD proposed. Each semilocal functional has its own relaxations, and any other method is a single point on those of r²SCAN+rVV10. A film is a bulk cell, strained from its own composition's stress-free wurtzite phase. A barrier is its top over the starting state, so it leaves out the larger climb from any lower structure on the way. Barriers have no measured values. The nearest checks against measurements follow, for r²SCAN+rVV10. The steepest slope of a uniform reversal's energy against its polarisation, in stress-free cells, against alloy films' coercive fields: 4.0 times as large on 9 values (mark 50%). This missed our marks. In clamped AlScN it's 6 times. Films switch by nuclei and moving walls. That slope's relative changes, against those of coercive fields: the changes are 39% off; 12 of 14 go the right way. This met our marks."], "members": [{"member": "n = 0 (Al48N48)", "r²SCAN+rVV10": 434.9, "r²SCAN": 440.3, "PBEsol": 397.0, "LDA": 405.3, "HSE06": 431.1, "RPA@r²SCAN": 435.8}, {"member": "n = 4 (Al44Sc4N48)", "r²SCAN+rVV10": 379.1, "r²SCAN": 385.3, "PBEsol": 338.8, "LDA": 343.2, "HSE06": 375.9}, {"member": "n = 8 (Al40Sc8N48)", "r²SCAN+rVV10": 330.3, "r²SCAN": 337.5, "PBEsol": 288.5, "LDA": 289.0, "HSE06": 327.2}, {"member": "n = 12 (Al36Sc12N48)", "r²SCAN+rVV10": 282.2, "r²SCAN": 291.5, "PBEsol": 240.2, "LDA": 236.5, "HSE06": 280.0}, {"member": "n = 13 (Al35Sc13N48)", "r²SCAN+rVV10": 273.6, "r²SCAN": 283.3, "PBEsol": 231.1, "LDA": 226.5, "HSE06": 271.6}, {"member": "n = 16 (Al32Sc16N48)", "r²SCAN+rVV10": 228.8, "r²SCAN": 240.8, "PBEsol": 185.4, "LDA": 176.7, "HSE06": 227.4}, {"member": "n = 20 (Al28Sc20N48)", "r²SCAN+rVV10": 169.7, "r²SCAN": 187.9, "PBEsol": 122.0, "LDA": 100.6, "HSE06": 169.2}, {"member": "n = 24 (Al24Sc24N48)", "note": "The wurtzite phase isn't kept in PBEsol and LDA.", "r²SCAN+rVV10": 76.8, "r²SCAN": 100.6, "HSE06": 77.0}], "agreement": {"margin": 2.0, "all methods": {"on_each_member's_sign": {"agree": 8, "disagree": 0}, "on_each_pair's_order": {"agree": 28, "disagree": 0}}, "r²SCAN against r²SCAN+rVV10": {"on_each_member's_sign": {"agree": 8, "disagree": 0}, "on_each_pair's_order": {"agree": 28, "disagree": 0}, "mean_difference": 11.5, "mean_absolute_difference_as_percent_of_the_mean_size": 4.2, "mean_absolute_difference_in_changes_between_members_as_percent_of_their_mean_size": 5.3}, "HSE06 against r²SCAN+rVV10": {"on_each_member's_sign": {"agree": 8, "disagree": 0}, "on_each_pair's_order": {"agree": 28, "disagree": 0}, "mean_difference": -2.0, "mean_absolute_difference_as_percent_of_the_mean_size": 0.8, "mean_absolute_difference_in_changes_between_members_as_percent_of_their_mean_size": 1.2}, "PBEsol against r²SCAN+rVV10": {"on_each_member's_sign": {"agree": 7, "disagree": 0}, "on_each_pair's_order": {"agree": 21, "disagree": 0}, "mean_difference": -42.2, "mean_absolute_difference_as_percent_of_the_mean_size": 14.1, "mean_absolute_difference_in_changes_between_members_as_percent_of_their_mean_size": 3.1}, "LDA against r²SCAN+rVV10": {"on_each_member's_sign": {"agree": 7, "disagree": 0}, "on_each_pair's_order": {"agree": 21, "disagree": 0}, "mean_difference": -45.8, "mean_absolute_difference_as_percent_of_the_mean_size": 15.3, "mean_absolute_difference_in_changes_between_members_as_percent_of_their_mean_size": 13.6}}}, {"quantity": "the barrier on the lowest free path found, in meV per formula unit", "methods_and_checks": ["DFT, from structures that the learned potential PET-MAD proposed. Each semilocal functional has its own relaxations, and any other method is a single point on those of r²SCAN+rVV10. A film is a bulk cell, strained from its own composition's stress-free wurtzite phase. A barrier is its top over the starting state, so it leaves out the larger climb from any lower structure on the way. On a free path the rows of atoms needn't reverse in step, so its barrier depends on the cell's size. The main method is r²SCAN+rVV10. The other methods have only the saddle that is highest in the main one. Barriers have no measured values. The nearest checks against measurements follow, for r²SCAN+rVV10. The steepest slope of a uniform reversal's energy against its polarisation, in stress-free cells, against alloy films' coercive fields: 4.0 times as large on 9 values (mark 50%). This missed our marks. In clamped AlScN it's 6 times. Films switch by nuclei and moving walls. That slope's relative changes, against those of coercive fields: the changes are 39% off; 12 of 14 go the right way. This met our marks."], "members": [{"member": "n = 0 (Al48N48)", "r²SCAN+rVV10": 95.9, "r²SCAN": 92.2, "PBEsol": 93.6, "LDA": 97.3, "HSE06": 93.0}, {"member": "n = 4 (Al44Sc4N48)", "r²SCAN+rVV10": 83.5, "r²SCAN": 79.9, "PBEsol": 81.6, "LDA": 85.0, "HSE06": 80.4}, {"member": "n = 8 (Al40Sc8N48)", "r²SCAN+rVV10": 77.8, "r²SCAN": 74.7, "PBEsol": 75.0, "LDA": 77.9, "HSE06": 74.6}, {"member": "n = 12 (Al36Sc12N48)", "r²SCAN+rVV10": 76.8, "r²SCAN": 74.4, "PBEsol": 73.4, "LDA": 75.9, "HSE06": 73.9}, {"member": "n = 13 (Al35Sc13N48)", "r²SCAN+rVV10": 74.7, "r²SCAN": 71.7, "PBEsol": 71.8, "LDA": 74.7, "HSE06": 70.9}, {"member": "n = 16 (Al32Sc16N48)", "r²SCAN+rVV10": 61.9, "r²SCAN": 59.3, "PBEsol": 59.9, "LDA": 61.2, "HSE06": 58.3}, {"member": "n = 20 (Al28Sc20N48)", "r²SCAN+rVV10": 56.4, "r²SCAN": 55.3, "PBEsol": 51.8, "LDA": 49.5, "HSE06": 53.3}, {"member": "n = 24 (Al24Sc24N48)", "note": "The wurtzite phase isn't kept in PBEsol and LDA.", "r²SCAN+rVV10": 37.8, "r²SCAN": 42.4, "HSE06": 36.4}], "agreement": {"margin": 2.0, "all methods": {"on_each_member's_sign": {"agree": 8, "disagree": 0}, "on_each_pair's_order": {"agree": 26, "disagree": 0, "too_close_to_tell": 2}}, "r²SCAN against r²SCAN+rVV10": {"on_each_member's_sign": {"agree": 8, "disagree": 0}, "on_each_pair's_order": {"agree": 27, "disagree": 0, "too_close_to_tell": 1}, "mean_difference": -1.86, "mean_absolute_difference_as_percent_of_the_mean_size": 4.3, "mean_absolute_difference_in_changes_between_members_as_percent_of_their_mean_size": 12.3}, "HSE06 against r²SCAN+rVV10": {"on_each_member's_sign": {"agree": 8, "disagree": 0}, "on_each_pair's_order": {"agree": 27, "disagree": 0, "too_close_to_tell": 1}, "mean_difference": -3.0, "mean_absolute_difference_as_percent_of_the_mean_size": 4.2, "mean_absolute_difference_in_changes_between_members_as_percent_of_their_mean_size": 3.6}, "PBEsol against r²SCAN+rVV10": {"on_each_member's_sign": {"agree": 7, "disagree": 0}, "on_each_pair's_order": {"agree": 19, "disagree": 0, "too_close_to_tell": 2}, "mean_difference": -2.84, "mean_absolute_difference_as_percent_of_the_mean_size": 3.8, "mean_absolute_difference_in_changes_between_members_as_percent_of_their_mean_size": 7.0}, "LDA against r²SCAN+rVV10": {"on_each_member's_sign": {"agree": 7, "disagree": 0}, "on_each_pair's_order": {"agree": 19, "disagree": 0, "too_close_to_tell": 2}, "mean_difference": -0.786, "mean_absolute_difference_as_percent_of_the_mean_size": 2.2, "mean_absolute_difference_in_changes_between_members_as_percent_of_their_mean_size": 18.6}}}, {"quantity": "the polarisation that reverses by the layered hexagonal structure, in μC/cm²", "methods_and_checks": ["DFT, from structures that the learned potential PET-MAD proposed. Each semilocal functional has its own relaxations, and any other method is a single point on those of r²SCAN+rVV10. A film is a bulk cell, strained from its own composition's stress-free wurtzite phase. The nearest checks against measurements follow, for r²SCAN+rVV10. The polarisation, against the remanent one of AlScN, AlBN, AlYN, AlGdN, GaScN and ZnMgO films: 7% off on 15 values (mark 10%); the changes are 37% off; 6 of 6 go the right way. This met our marks."], "members": [{"member": "n = 0 (Al48N48)", "r²SCAN+rVV10": 134.9, "r²SCAN": 134.7, "PBEsol": 133.8, "LDA": 136.0}, {"member": "n = 4 (Al44Sc4N48)", "r²SCAN+rVV10": 129.3, "r²SCAN": 129.2, "PBEsol": 128.2, "LDA": 130.1}, {"member": "n = 8 (Al40Sc8N48)", "r²SCAN+rVV10": 123.5, "r²SCAN": 123.5, "PBEsol": 122.3, "LDA": 123.8}, {"member": "n = 12 (Al36Sc12N48)", "r²SCAN+rVV10": 116.9, "r²SCAN": 117.2, "PBEsol": 115.6, "LDA": 116.6}, {"member": "n = 13 (Al35Sc13N48)", "r²SCAN+rVV10": 116.1, "r²SCAN": 116.5, "PBEsol": 114.7, "LDA": 115.6}, {"member": "n = 16 (Al32Sc16N48)", "r²SCAN+rVV10": 110.5, "r²SCAN": 111.3, "PBEsol": 108.4, "LDA": 108.6}, {"member": "n = 20 (Al28Sc20N48)", "r²SCAN+rVV10": 102.4, "r²SCAN": 104.5, "PBEsol": 98.3, "LDA": 95.1}, {"member": "n = 24 (Al24Sc24N48)", "note": "The wurtzite phase isn't kept in PBEsol and LDA.", "r²SCAN+rVV10": 80.2, "r²SCAN": 86.4}], "agreement": {"margin": 0.3, "all methods": {"on_each_member's_sign": {"agree": 8, "disagree": 0}, "on_each_pair's_order": {"agree": 28, "disagree": 0}}, "r²SCAN against r²SCAN+rVV10": {"on_each_member's_sign": {"agree": 8, "disagree": 0}, "on_each_pair's_order": {"agree": 28, "disagree": 0}, "mean_difference": 1.19, "mean_absolute_difference_as_percent_of_the_mean_size": 1.1, "mean_absolute_difference_in_changes_between_members_as_percent_of_their_mean_size": 10.5}, "PBEsol against r²SCAN+rVV10": {"on_each_member's_sign": {"agree": 7, "disagree": 0}, "on_each_pair's_order": {"agree": 21, "disagree": 0}, "mean_difference": -1.76, "mean_absolute_difference_as_percent_of_the_mean_size": 1.5, "mean_absolute_difference_in_changes_between_members_as_percent_of_their_mean_size": 7.9}, "LDA against r²SCAN+rVV10": {"on_each_member's_sign": {"agree": 7, "disagree": 0}, "on_each_pair's_order": {"agree": 21, "disagree": 0}, "mean_difference": -1.11, "mean_absolute_difference_as_percent_of_the_mean_size": 1.5, "mean_absolute_difference_in_changes_between_members_as_percent_of_their_mean_size": 22.0}}}]}